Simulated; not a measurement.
{"formula": "Ga7AlAs8", "space_group": "F-43m", "property": "a dopant's or impurity's charge states, levels and formation energy", "of": {"defect": "interstitial Zn"}, "series": ["Guests between the atoms in Ga7AlAs8 (F-43m)", "Zn between the atoms in different crystals"], "results": {"r²SCAN": {"method": {"name": "r²SCAN supercell at one k-point, searched from several starting structures in PBEsol, with more supplied afterwards, corrected for its size, and set against HSE06's band edges, with the energies of the states that are stable or nearly so from a larger supercell of 128 atoms at four k-points", "program": "VASP 6.6.1 for the supercells and the alignment of the band edges, and our DFT code for the host's permittivities, gap in HSE06 and competing phases, with our own scripts for the search, the relaxations and the size correction", "known_error": "As it's run here, against 10 measured levels of interstitials (all in Si or Ge), this method was 0.08 eV off on average, or 7% of the gap (18% at worst), where guessing mid-gap is 27% off. Any that it didn't find in the gap (2) count as at its edge. That passed our mark. The tests of the method as it's run here weren't blind: the calculation, and our rules for which values count, were refined after results on those cases had been seen, though nothing was fitted to them. Formation energies were checked only for 8 interstitial 3d metals in Si, and were 0.43 eV (16%) from measured ones on average, and mostly too low.", "formation_energies": "They are VASP's, all lowered by 0.01 eV, which is our DFT code's difference from it on single points at a charge of 0, each with its own elements. That is because VASP's PAW files here are lighter."}, "values": {"host_band_gap_in_HSE06_eV": 1.48, "stable_charges": [2, 0], "further_charges_may_be_stable": true, "transition_levels": [{"charges": "+2/0", "above_valence_band_eV": 0.71, "below_conduction_band_eV": 0.77}], "formation_energy_with_fermi_level_at_valence_band_top_eV": {"+2": 0.9, "+1": 1.86, "0": 2.33}, "formation_energy_with_fermi_level_in_mid_gap_eV": 2.33, "growth_for_these_energies": {"favours_the_defect": "most", "chemical_potentials_from_elements_at_0_K_eV": {"Zn": 0.0}, "in_equilibrium_with": ["elemental Zn"]}, "capture_of_a_carrier": {"check_of_the_relaxation_energy": {"method": "r²SCAN in VASP, on its own structures, corrected for each cell's size", "in_the_first_supercell_at_one_k_point_eV": 0.5, "in_128_atoms_with_four_k_points_eV": 0.52}, "charge_before": 1, "captures": "hole", "zero_phonon_line_eV": 0.96, "relaxation_energy_eV": 0.5, "mean_phonon_energy_meV": null, "huang_rhys_factor": null, "classical_barrier_to_nonradiative_capture_eV": null, "emission_peak_if_radiative_eV": 0.46, "emission_width_at_300_K_eV": null}}, "bader_charges": {"method": "Bader's partition of r²SCAN's density in our DFT code, on VASP's structures and spins, in units of e. They are usually much smaller than formal charges.", "by_the_cell's_charge": {"+2": {"guest": 0.65, "nearest_neighbours": [{"element": "Ga", "count": 5, "mean_charge": 0.76, "in_the_perfect_crystal": 0.77}, {"element": "Al", "count": 1, "mean_charge": 2.1, "in_the_perfect_crystal": 2.1}, {"element": "As", "count": 4, "mean_charge": -0.98, "in_the_perfect_crystal": -0.94}]}, "0": {"guest": 0.53, "nearest_neighbours": [{"element": "Ga", "count": 1, "mean_charge": 0.24, "in_the_perfect_crystal": 0.77}, {"element": "As", "count": 4, "mean_charge": -0.95, "in_the_perfect_crystal": -0.94}]}}}, "second_code": {"method": "Our DFT code repeated the stable states in r²SCAN as single points on VASP's structures and spins, with its own PAW files and its own energies of the elements. It then searched each for a lower electronic state, with the spin free and the atoms held. The structures, the band edges, any change in a larger supercell and any hydrogen-like estimate are taken from the first calculation, so those aren't checked.", "levels_above_valence_band": {"(+2/0)": {"VASP_eV": 0.71, "dft_eV": 0.73, "difference_as_percent_of_the_gap": 1.2}}, "formation_energy_from_the_elements_in_mid_gap": {"VASP_eV": 2.34, "dft_eV": 2.33, "difference_as_percent": -0.4}, "search_by_charge": {"+2": "It found no state more than 0.05 eV lower.", "0": "It found no state more than 0.05 eV lower."}}}, "HSE06": {"method": {"name": "HSE06 supercell at one k-point, with the atoms relaxed from where r²SCAN left them after a search in PBEsol, and from the structures that were supplied afterwards, and corrected for its size, with r²SCAN's changes of energy in a larger supercell of 128 atoms at four k-points", "program": "Our DFT code, after the semilocal runs in VASP 6.6.1, with our own scripts for the search, the relaxations and the size correction", "known_error": "As it's run here, against 9 measured levels of interstitials (all in Si or Ge), this method was 0.13 eV off on average, or 12% of the gap (28% at worst), where guessing mid-gap is 26% off. Any that it didn't find in the gap (2) count as at its edge. That missed our pass mark, since it lacked over a fifth of the levels. It gave no value for 1 more. The tests of the method as it's run here weren't blind: the calculation, and our rules for which values count, were refined after results on those cases had been seen, though nothing was fitted to them."}, "values": {"host_band_gap_eV": 1.48, "stable_charges": [2, 0], "further_charges_may_be_stable": true, "transition_levels": [{"charges": "+2/0", "above_valence_band_eV": 0.79, "below_conduction_band_eV": 0.69}]}}, "DD-RSH-CAM": {"method": {"name": "DD-RSH-CAM supercell at one k-point, with the atoms relaxed from where r²SCAN left them after a search in PBEsol, and from the structures that were supplied afterwards, and corrected for its size, with r²SCAN's changes of energy in a larger supercell of 128 atoms at four k-points", "program": "Our DFT code, after the semilocal runs in VASP 6.6.1, with our own scripts for the search, the relaxations and the size correction", "known_error": "As it's run here, against 9 measured levels of interstitials (all in Si or Ge), this method was 0.23 eV off on average, or 20% of the gap (54% at worst), and mostly too high, where guessing mid-gap is 26% off. Any that it didn't find in the gap (2) count as at its edge. That missed our pass mark, since it lacked over a fifth of the levels. It gave no value for 1 more. The tests of the method as it's run here weren't blind: the calculation, and our rules for which values count, were refined after results on those cases had been seen, though nothing was fitted to them."}, "values": {"host_band_gap_eV": 1.71, "stable_charges": [2, 0], "further_charges_may_be_stable": true, "transition_levels": [{"charges": "+2/0", "above_valence_band_eV": 0.89, "below_conduction_band_eV": 0.82}]}}}, "agreement": "The functionals r²SCAN, HSE06 and DD-RSH-CAM agree that this defect can turn positive (a donor level), and that it is stable at a charge of +2 and 0. A level counts here however deep it is, and needn't dope the crystal. Further charges may be stable in each. The one level that can be compared is (+2/0): r²SCAN, HSE06 and DD-RSH-CAM put it 48%, 53% and 52% of the way up their gaps, and differ by 5% of the gap. These results aren't independent: they share the structures that were supplied, the hybrids otherwise start from r²SCAN's structures and spins, or from each other's, and try no other charge, and r²SCAN takes HSE06's band edges.", "formation_energy_from_the_elements_in_mid_gap": {"about": "The guest comes from its element at 0 K, and any atom that it replaces returns to its own, so no compound limits their chemical potentials. The Fermi level is in the middle of HSE06's gap, and each method has its own lowest charge there. The elements have r²SCAN's structures and magnetic orders in each method, but for weak moments and moves worth under 0.05 eV, and any change that r²SCAN found in a larger supercell is added in each. Unless it's noted otherwise, the r²SCAN and rev-vdW-DF2 values are VASP's, shifted by our DFT code's difference from it on single points in r²SCAN. The HSE06 value comes from the same code and supercells as its levels, with no dispersion forces. The rev-vdW-DF2 value comes from single points in VASP on r²SCAN's structures and spins, at each charge within 0.5 eV of the lowest in r²SCAN. HSE06's and rev-vdW-DF2's formation energies haven't been checked against measurements. The charge in mid-gap is 0 in r²SCAN, +2 in HSE06, 0 in rev-vdW-DF2.", "r²SCAN": {"program": "VASP, shifted towards our DFT code", "charge": 0, "energy_eV": 2.33}, "HSE06": {"program": "our DFT code", "charge": 2, "energy_eV": 2.23, "by_charge_with_fermi_level_at_valence_band_top_eV": {"+2": 0.74, "0": 2.33}}, "rev-vdW-DF2": {"program": "VASP, shifted towards our DFT code", "charge": 0, "energy_eV": 2.05}, "agreement": {"on_the_sign": "they agree", "spread_eV": 0.28, "spread_as_percent_of_the_mean_size": 13}}, "explaining_quantities": {"about": "These are for the first supercell, and the charges that came out stable, except those whose energy is only an estimate. Each functional relaxes from the last one's structure, and stops once it's predicted to gain under 8 meV more (16 in r²SCAN, after its first step), so distances may be a few hundredths of an Å off its own minimum, or still the last one's. One k-point can split bonds that should be equal, by as much as 6% for a soft centre in a narrow gap, and so a splitting of that size doesn't show a real distortion. A guest's move off its site may be false too. Orbitals are Kohn–Sham ones at the supercell's one k-point, which misses the band edges, and count from that functional's own valence-band top with no correction for the cell's charge, so they aren't transition levels. The nearest atoms needn't all be bonded.", "host_band_edges_on_r²SCAN's_structure_with_the_mean_potentials_aligned": {"r²SCAN": {"valence_band_top_eV": 0.0, "conduction_band_bottom_eV": 1.06}, "HSE06": {"valence_band_top_eV": -0.17, "conduction_band_bottom_eV": 1.31}}, "host_static_permittivity_in_r²SCAN_principal_values": [13.1, 13.1, 13.1], "r²SCAN": {"moments_and_shares": "within VASP's atomic spheres", "by_charge": {"+2": {"no_atom_moved_in_this_functional": true, "nearest_atoms_Å": {"As": [2.5, 2.51, 2.52, 2.52], "Ga": [2.88, 2.91, 2.91, 2.92, 2.96], "Al": [2.91]}, "largest_move_of_a_host_atom_Å": 0.16, "the_cell's_moment_μB": 0, "highest_filled_orbital": {"eV": -0.26, "percent_on_the_guest": 0}, "lowest_empty_orbital": {"eV": 1.01, "percent_on_the_guest": 23}}, "0": {"no_atom_moved_in_this_functional": true, "nearest_atoms_Å": {"As": [2.34, 2.53, 2.59, 2.59], "Ga": [2.5]}, "largest_move_of_a_host_atom_Å": 2.23, "the_cell's_moment_μB": 0, "highest_filled_orbital": {"eV": 0.1, "percent_on_the_guest": 3}, "lowest_empty_orbital": {"eV": 1.49, "percent_on_the_guest": 1}}}}, "HSE06": {"moments_and_shares": "Hirshfeld's and Voronoi's, in our DFT code", "by_charge": {"+2": {"nearest_atoms_Å": {"As": [2.5, 2.51, 2.52, 2.52], "Ga": [2.9, 2.92, 2.92, 2.93, 2.96], "Al": [2.93]}, "largest_move_of_a_host_atom_Å": 0.15, "the_cell's_moment_μB": 0, "highest_filled_orbital": {"eV": -0.29, "percent_on_the_guest": 0}, "lowest_empty_orbital": {"eV": 1.42, "percent_on_the_guest": 17}}, "0": {"nearest_atoms_Å": {"As": [2.35, 2.54, 2.6, 2.6], "Ga": [2.51]}, "largest_move_of_a_host_atom_Å": 2.22, "the_cell's_moment_μB": 0, "highest_filled_orbital": {"eV": 0.17, "percent_on_the_guest": 3}, "lowest_empty_orbital": {"eV": 1.9, "percent_on_the_guest": 1}}}}, "DD-RSH-CAM": {"moments_and_shares": "Hirshfeld's and Voronoi's, in our DFT code", "by_charge": {"+2": {"nearest_atoms_Å": {"As": [2.51, 2.51, 2.52, 2.52], "Ga": [2.9, 2.92, 2.92, 2.93, 2.96], "Al": [2.93]}, "largest_move_of_a_host_atom_Å": 0.16, "the_cell's_moment_μB": 0, "highest_filled_orbital": {"eV": -0.29, "percent_on_the_guest": 0}, "lowest_empty_orbital": {"eV": 1.54, "percent_on_the_guest": 17}}, "0": {"nearest_atoms_Å": {"As": [2.36, 2.55, 2.61, 2.61], "Ga": [2.53]}, "largest_move_of_a_host_atom_Å": 2.22, "the_cell's_moment_μB": 0, "highest_filled_orbital": {"eV": 0.24, "percent_on_the_guest": 2}, "lowest_empty_orbital": {"eV": 2.0, "percent_on_the_guest": 1}}}}}, "structure": {"host": {"relaxed_in": "r²SCAN", "relaxed_by": "our DFT code", "cell": {"a": 11.34}, "sites": [["Ga", "4a", 0, 0, 0], ["Ga", "24g", 0.0002, 0.25, 0.25], ["Al", "4b", 0.5, 0.5, 0.5], ["As", "16e", 0.3751, 0.3751, 0.3751], ["As", "16e", 0.875, 0.875, 0.875]], "starting_structure": "an ordered model of a disordered alloy, made by putting other elements into a structure from the Materials Project or the Crystallography Open Database and relaxing it with the learned potential PET-OMat"}, "defect_in_r²SCAN": {"supercell_vectors_Å": [[0.0, 11.34, 0.0], [-11.34, 0.0, 0.0], [0.0, 0.0, 11.34]], "the_16_nearest_atoms_from_the_guest_by_charge_Å": {"+2": [["As", 1.46, -1.42, -1.45], ["As", -1.46, -1.42, 1.47], ["As", -1.44, 1.49, -1.44], ["As", 1.43, 1.47, 1.46], ["Ga", 0.01, -2.88, 0.01], ["Ga", 0.01, 0.04, -2.91], ["Ga", -2.91, 0.04, 0.01], ["Al", -0.01, 0.03, 2.91], ["Ga", 2.92, 0.05, 0.0], ["Ga", 0.01, 2.96, 0.0], ["As", -1.43, -4.22, -1.42], ["As", 1.43, -4.23, 1.45], ["As", -4.25, -1.39, -1.42], ["As", -1.43, -1.39, -4.25], ["As", 4.26, -1.4, 1.44], ["As", 1.43, -1.39, 4.27]], "0": [["As", -1.37, -1.37, -1.32], ["Ga", 1.41, 1.41, 1.51], ["As", 1.54, 1.54, -1.29], ["As", 1.57, -1.3, 1.59], ["As", -1.3, 1.57, 1.59], ["Ga", -2.7, 0.13, -2.68], ["Ga", 0.13, -2.7, -2.68], ["Al", -2.72, -2.72, 0.17], ["Ga", 0.14, 2.99, -2.67], ["Ga", 2.99, 0.14, -2.67], ["Ga", -2.7, 3.0, 0.17], ["Ga", 3.0, -2.7, 0.17], ["Ga", 0.15, -2.69, 3.02], ["Ga", -2.69, 0.15, 3.02], ["Al", 2.99, 2.99, 0.16], ["Ga", 3.09, 0.06, 3.08]]}}}, "notes": {"on all the methods": ["Charges from +2 to 0 were calculated, in a supercell of 64 atoms whose images lie 11.3 Å apart. There, at one mean-value k-point, away from Γ, VASP relaxed 103 defect structures with PBEsol, and then, with r²SCAN, the best at each charge that the defect held. A relaxation stops, often at its first step in the second functional, once it is predicted to gain under 4 meV more in the first or 8 meV in the second (16 after its first step), and that gain is counted. One that runs out of steps may have up to 50 meV left. The size correction (after Kumagai and Oba) uses a static permittivity of 13.1. Of the structures in PBEsol, 72 began from random places, at charges of +2, +1 and 0. An earlier best structure at each such charge was also relaxed further in PBEsol, towards a tolerance of 0.2 meV. Where PBEsol left other forms near the best there, the lowest few were relaxed in r²SCAN too. Last, three in PBEsol began from the best structure of a nearby charge. That stage found no clearly lower state that is counted. Since the first supercell's size can decide between close structures, one more of them, at a charge of +2, was relaxed in r²SCAN in a larger one too. No clearly lower state came of that. After all that, one more structure was supplied, since other runs of ours suggested a lower state or a further stable charge. At 0 there was one that we had reached by relaxations, at this charge or others, from a starting structure with the guest in a host atom's place and that atom beside it. That one was relaxed in r²SCAN in the first supercell and, if it was sound there, in the larger one, which decides. That lowered r²SCAN's own state by 0.51 eV at 0. Each form that we had reached so was also tried in PBEsol at any nearby charge where it seemed promising, and only the best were supplied.", "No run was made at a negative charge, since the search stops where PBEsol shows no level of the defect's own for more electrons, so such a state isn't ruled out.", "But for what was supplied, only its likeliest places and some random ones were calculated, so a lower one may have been missed.", "A guest that takes a host atom's site, and leaves that atom between the others, can count as this defect too, but the search often misses such forms. The values aren't compared with those of the two as separate defects, which may cost less.", "At a charge of 0 it has in effect taken one Ga's site in the first supercell, so the atom without a site is the host's.", "Only the nearest neighbours are listed, so longer bonds may be left out.", "Every value leaves out spin–orbit coupling, which in r²SCAN narrows the host's gap by 0.10 eV (10%).", "The host was relaxed with its symmetry kept. On a coarser k-mesh that both codes took, VASP's gap with the supercell's PAW files differs from our DFT code's in HSE06 by −0.015 eV (−1.0%), and in DD-RSH-CAM by −0.066 eV (−3.8%). The conduction-band bottom is set by our DFT code's gap, so depths below it from VASP's cells would change by as much against VASP's own.", "DD-RSH-CAM's share of exact exchange comes from the electronic permittivity in r²SCAN, and wasn't made self-consistent. Fitted to the screening in the random-phase approximation on r²SCAN's bands, its inverse range is 1.20 Å⁻¹.", "The search can still miss a lower structure. In 91 settled defects of a random sample, twelve further random starting structures at each charge that they held lowered the least energy at some Fermi level by over 0.1 eV in 11, in r²SCAN's first supercell. The median of those falls was 0.4 eV (17% of the gap), and the largest 1.9 eV. Counting unstable charges too, 27 of 424 states fell by over 0.1 eV. This record's search had one more round than was tested there, and how often that still misses a structure wasn't measured.", "To scale any error here, 0.1 eV is 6.7% of this crystal's gap in HSE06. The tests and other runs of ours that the methods' notes cite mostly used earlier builds of the programs."], "on r²SCAN": ["Aligned by the mean electrostatic potential, HSE06's valence-band top lies 0.17 eV below r²SCAN's, and its conduction-band bottom 0.25 eV above r²SCAN's, whose gap is 1.06 eV with the supercell's settings. Unless it is said below, a deep level stays put while those edges move, so its depth changes by that edge's shift.", "With r²SCAN, VASP also relaxed the states that are stable or nearly so in a larger supercell, of 128 atoms whose images lie 16.0 Å apart, and corrected them likewise. That changed their energies by +0.01 eV at +2, 0.00 eV at +1 and +0.01 eV at 0. In that cell they and the perfect crystal were last relaxed with four k-points in place of one, which by itself changed their energies by up to 0.01 eV. The results include those changes, while the structures and the relaxation that follows a capture are the first cell's. Any other charge takes the change of the nearest one that was repeated. Counting from the valence-band top, the first cell alone gave (+2/0) at 0.72 eV.", "The level (+2/0) takes more than one electron at once (negative U), and there the charge +1 lies 0.24 eV higher.", "At a charge of +2, it has 4 As at 2.51 Å, 5 Ga at 2.88 to 2.96 Å and 1 Al at 2.91 Å. At a charge of 0, it has 4 As at 2.34 to 2.59 Å and 1 Ga at 2.50 Å, and one Ga atom has moved 2.2 Å away from it.", "At a charge of +1 the defect can capture a hole from the valence-band top, which frees 0.96 eV. The atoms then rearrange, by 19.9 amu^½ Å in mass-weighted distance, and give 0.50 eV to phonons, so the emission peaks at 0.46 eV. Of that relaxation, 0.05 eV is the correction for the cell's size, mostly for the ions' polarisation beyond it. The motion and its forces are only those within the cell. An atom moves by 1.5 Å or more, even to the nearest copy of the final structure. Any error in HSE06's gap passes into these energies. So this capture's relaxation probably includes a step from one well to another, which one pair of parabolas doesn't describe, and no phonon energy, Huang–Rhys factor, barrier or width is given. This capture is at the level (+2/+1), 0.96 eV above the valence-band top and 0.53 eV below the conduction-band bottom. That isn't among the levels above, since the state at a charge of +1 misses being stable by 0.24 eV where it comes nearest. In that state, with one unpaired electron and 38% of the atoms' spin on one Zn, it has 3 Ga at 2.60 Å, 1 Al at 2.62 Å and 6 As at 2.77 to 2.92 Å. In our tests of an earlier version of this method in GaN, emission peaks were 0.15 to 0.9 eV too low, or 4 to 26% of its gap.", "The chemical potentials rest on energies at 0 K in r²SCAN, by our DFT code, of the elements, the host and any competing phases, each relaxed within its symmetry and searched for lower magnetic states in small cells. Those phases were picked from lists of known and predicted crystals by earlier calculations and learned potentials' estimates, so one may have been missed. Unmeasured cells that seem to be only the host with a little of the guest weren't counted."], "on HSE06": ["Our DFT code then relaxed the perfect cell and four of the defect's structures in HSE06, on the same lattice. The perfect cell's atoms hardly moved. The valence-band top and the gap of 1.48 eV are HSE06's by our DFT code for the crystal's own cell, whose atoms were relaxed likewise, but on a k-mesh and with its symmetry kept. That hardly changed the gap.", "At each structure's end our DFT code searched for a lower electronic state, with the net spin free. The atoms were held in that search, so it can miss a state that is lower only once they have moved. For the states that count it found none more than 0.03 eV lower.", "Last, this hybrid relaxed the defect straight from each supplied structure. At 0 that gave the state that counts, whose gain on relaxing is from there.", "With r²SCAN, VASP also relaxed the states that are stable or nearly so in a larger supercell, of 128 atoms whose images lie 16.0 Å apart, and corrected them likewise. That changed their energies by +0.01 eV at +2, 0.00 eV at +1 and +0.01 eV at 0. In that cell they and the perfect crystal were last relaxed with four k-points in place of one, which by itself changed their energies by up to 0.01 eV. HSE06 wasn't run in that cell, and its energies at those charges are given the same changes. Any other charge takes the change of the nearest one that was repeated.", "As the Fermi level rises through the gap, the defect's charge goes from +2 to 0. (+2/0) lies 0.79 eV above the valence-band top and 0.69 eV below the conduction-band bottom. It takes more than one electron at once (negative U), and there the charge +1 lies 0.27 eV higher. No negative state was found to be stable in the gap.", "Counting from the valence-band top, the study from r²SCAN's energies, in the same gap, has (+2/0) at 0.71 eV.", "At a charge of +2, it has 4 As at 2.51 Å, 5 Ga at 2.90 to 2.96 Å and 1 Al at 2.93 Å. At a charge of 0, it has 4 As at 2.35 to 2.60 Å and 1 Ga at 2.51 Å, and one Ga atom has moved 2.2 Å away from it.", "The defect's own relaxation in HSE06 gained 0.00 eV at +2, 0.00 eV at +1 and 0.01 eV at 0.", "The following capture's numbers are only for information, and aren't settled, since one of its two states isn't counted as stable. At a charge of +1 the defect can capture an electron from the conduction-band bottom, which frees 0.97 eV. The atoms then rearrange, by 26.5 amu^½ Å in mass-weighted distance, and give 0.63 eV to phonons, so the emission peaks at 0.33 eV. Of that relaxation, 0.02 eV is the correction for the cell's size, mostly for the ions' polarisation beyond it. The motion and its forces are only those within the cell. An atom moves by 1.5 Å or more, even to the nearest copy of the final structure. Any error in HSE06's gap passes into these energies. So this capture's relaxation may include a step from one well to another, which one pair of parabolas doesn't describe, and no phonon energy, Huang–Rhys factor, barrier or width is given. This capture is at the level (+1/0), 0.52 eV above the valence-band top and 0.97 eV below the conduction-band bottom. That isn't among the levels above, since the state at a charge of +1 misses being stable by 0.27 eV where it comes nearest. In that state, with one unpaired electron, it has 3 Ga at 2.60 Å, 1 Al at 2.62 Å and 6 As at 2.77 to 2.92 Å. The guest has a host atom's site at a charge of 0 but not at +1, so the zero-phonon line and any relaxation energy include that rearrangement, which a capture may not bring about."], "on DD-RSH-CAM": ["Our DFT code then relaxed the perfect cell and four of the defect's structures in DD-RSH-CAM, on the same lattice. The perfect cell's atoms moved by up to 0.01 Å, which gained 0.00 eV, and the defect's structures were given the same moves beforehand. The valence-band top and the gap of 1.71 eV are DD-RSH-CAM's by our DFT code for the crystal's own cell, whose atoms were relaxed likewise, but on a k-mesh and with its symmetry kept. That hardly changed the gap. DD-RSH-CAM's share of exact exchange falls from 100% at short range to 9% at long range, which is the inverse of the crystal's electronic permittivity, and is half way between at 0.4 Å.", "At each structure's end our DFT code searched for a lower electronic state, with the net spin free. The atoms were held in that search, so it can miss a state that is lower only once they have moved. For the states that count it found none more than 0.03 eV lower.", "Last, this hybrid relaxed the defect straight from each supplied structure. At 0 that gave the state that counts, whose gain on relaxing is from there.", "With r²SCAN, VASP also relaxed the states that are stable or nearly so in a larger supercell, of 128 atoms whose images lie 16.0 Å apart, and corrected them likewise. That changed their energies by +0.01 eV at +2, 0.00 eV at +1 and +0.01 eV at 0. In that cell they and the perfect crystal were last relaxed with four k-points in place of one, which by itself changed their energies by up to 0.01 eV. DD-RSH-CAM wasn't run in that cell, and its energies at those charges are given the same changes. Any other charge takes the change of the nearest one that was repeated.", "As the Fermi level rises through the gap, the defect's charge goes from +2 to 0. (+2/0) lies 0.89 eV above the valence-band top and 0.82 eV below the conduction-band bottom. It takes more than one electron at once (negative U), and there the charge +1 lies 0.23 eV higher. No negative state was found to be stable in the gap.", "Counting from the valence-band top, the study from r²SCAN's energies, in HSE06's gap of 1.5 eV, has (+2/0) at 0.71 eV. That puts (+2/0) 0.77 eV below HSE06's conduction-band bottom.", "At a charge of +2, it has 4 As at 2.52 Å, 5 Ga at 2.90 to 2.96 Å and 1 Al at 2.93 Å. At a charge of 0, it has 4 As at 2.36 to 2.61 Å and 1 Ga at 2.53 Å, and one Ga atom has moved 2.2 Å away from it.", "The defect's own relaxation in DD-RSH-CAM gained 0.01 eV at +2, 0.01 eV at +1 and 0.02 eV at 0.", "The following capture's numbers are only for information, and aren't settled, since one of its two states isn't counted as stable. At a charge of +1 the defect can capture an electron from the conduction-band bottom, which frees 1.05 eV. The atoms then rearrange, by 26.5 amu^½ Å in mass-weighted distance, and give 0.57 eV to phonons, so the emission peaks at 0.47 eV. Of that relaxation, 0.02 eV is the correction for the cell's size, mostly for the ions' polarisation beyond it. The motion and its forces are only those within the cell. An atom moves by 1.5 Å or more, even to the nearest copy of the final structure. Any error in DD-RSH-CAM's gap passes into these energies. So this capture's relaxation may include a step from one well to another, which one pair of parabolas doesn't describe, and no phonon energy, Huang–Rhys factor, barrier or width is given. This capture is at the level (+1/0), 0.66 eV above the valence-band top and 1.05 eV below the conduction-band bottom. That isn't among the levels above, since the state at a charge of +1 misses being stable by 0.23 eV where it comes nearest. In that state, with one unpaired electron, it has 3 Ga at 2.61 Å, 1 Al at 2.63 Å and 6 As at 2.77 to 2.92 Å. The guest has a host atom's site at a charge of 0 but not at +1, so the zero-phonon line and any relaxation energy include that rearrangement, which a capture may not bring about."]}, "run_times": ["HSE06 single point, with a search for lower states, in our DFT code (64 atoms): 180 s on 8 vCPUs (AMD EPYC).", "HSE06 relaxation, with a search for lower states, in our DFT code, 4 runs (64 to 65 atoms): 117 to 665 s each on 8 vCPUs (AMD EPYC, Intel Xeon).", "HSE06 band edges of the host in our DFT code, 2 runs (16 atoms): 17 to 40 s each on 16 vCPUs (AMD EPYC, Intel Xeon).", "HSE06 relaxation of the host's own cell in our DFT code (16 atoms): 37 s on 16 vCPUs (Intel Xeon).", "DD-RSH-CAM single point, with a search for lower states, in our DFT code (64 atoms): 259 s on 8 vCPUs (AMD EPYC).", "DD-RSH-CAM relaxation, with a search for lower states, in our DFT code, 4 runs (64 to 65 atoms): 169 to 967 s each on 8 vCPUs (AMD EPYC, Intel Xeon).", "DD-RSH-CAM band edges of the host in our DFT code (16 atoms): 20 s on 16 vCPUs (AMD EPYC).", "DD-RSH-CAM relaxation of the host's own cell in our DFT code (16 atoms): 61 s on 8 vCPUs (AMD EPYC).", "DD-RSH-CAM band edges of the host in our DFT code (16 atoms): 48 s on 8 vCPUs (AMD EPYC).", "HSE06 relaxation, with a search for lower states, in our DFT code, 2 runs (65 atoms): 14 to 15 s each on one H100.", "HSE06 single point, with a search for lower states, in our DFT code (65 atoms): 10 s on one H100.", "DD-RSH-CAM relaxation, with a search for lower states, in our DFT code, 2 runs (65 atoms): 20 to 21 s each on one H100.", "DD-RSH-CAM single point, with a search for lower states, in our DFT code (65 atoms): 13 s on one H100.", "HSE06 single point of a reference in our DFT code (2 atoms): 15 s on 8 vCPUs (AMD EPYC).", "r²SCAN single point, with a search for lower states, in our DFT code, 3 runs (64 to 65 atoms): 52 to 98 s each on 8 vCPUs (AMD EPYC, AMD EPYC 9755, Intel Xeon).", "r²SCAN single point of a reference in our DFT code (2 atoms): 4 s on 8 vCPUs (AMD EPYC)."]}